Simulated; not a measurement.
{"formula": "BaIrO3", "space_group": "P6_3/mmc", "property": "orbital make-up of the electronic states", "method": {"name": "r²SCAN, with Löwdin's projections of the states", "program": "our DFT code", "known_error": "In our tests on 61 crystals, our DFT code and VASP agreed within 0.05 eV on a centre and 1 point on a share nine times in ten, but another choice of orbitals often changes a share by 10 to 60% of itself, and typically moves a centre by 0.1 eV, or by 0.3 for an early metal's d and 0.7 for a metal's p."}, "notes": ["Our DFT code projects the states on free atoms' orbitals, made orthogonal by Löwdin's method, and our own script averages over energy, so counts and shares are approximate.", "A shell's centre is the mean energy of the middle 80% of its filled states, over all its element's atoms, and its marks are the means around their 10% and 90% points. Its count includes its share of the bonds, so a formally empty shell has one too.", "What a shell has below the lowest energy that is counted, as in the 2s bands of N, O and F, is left out, so its count can be short.", "Energies are from the Fermi level, and states are counted down to −12 eV, or −17 for Ba 5p. A shell may have gaps between its marks, so its centre is a mean and needn't be a level. Weight in a distant band can pull a mark far out, and the centre too.", "Densities of states are of both spins, and are converged to about 5%, except beside narrow peaks and in dips. Those at the Fermi level are averaged over about 0.1 eV, so beside a steep edge they take in its tail.", "The rest of the states lies in shells that aren't named, such as most elements' outer s, or in no orbital, as between the atoms. Most metals' empty p shells aren't projected on, so their neighbours' counts and shares take in part of that weight.", "The empty d shell of Ba is projected on for the shares, and not for the counts.", "The d shell of Ba is wide enough to take in part of the neighbours' states, so its weight at the Fermi level can be too high.", "These states are calculated without spin–orbit coupling, which would split Ba 5p and Ir 5d."], "caution": "The crystal's structure or ground state is in some doubt; see the notes after the results.", "structure": {"cell": {"a": 5.766, "c": 5.075}, "sites": [["Ba", "2c", "1/3", "2/3", 0.25], ["Ir", "2a", 0, 0, 0], ["O", "6h", 0.8419, 0.6838, 0.25]], "relaxed_in": "r²SCAN", "starting_structure": "a calculated one from the Open Quantum Materials Database"}, "values": {"filled_shells": {"Ba 5p": {"electrons_per_atom": 5.9, "centre_eV": -12.45, "lower_mark_eV": -12.7, "upper_mark_eV": -11.7}, "Ir 5d": {"electrons_per_atom": 6.7, "centre_eV": -4.0, "lower_mark_eV": -7.2, "upper_mark_eV": -0.4}, "O 2p": {"electrons_per_atom": 4.9, "centre_eV": -4.13, "lower_mark_eV": -6.6, "upper_mark_eV": -1.5}}, "states_at_the_fermi_level_per_eV_per_atom": 0.47, "mean_states_per_eV_per_atom_in_ranges_from_the_fermi_level": {"−1.5 to 0 eV": 0.47, "−0.3 to 0 eV": 0.67, "0 to 0.3 eV": 0.29, "0 to 1.5 eV": 0.13}, "shares_at_the_fermi_level_percent": {"Ir 5d": 50, "O 2p": 47, "Ba 5d": 2, "the rest": 2}, "states_at_the_fermi_level_per_eV_per_atom_of_its_element": {"Ba 5d": 0.05, "Ir 5d": 1.17, "O 2p": 0.37}}, "ground_state": {"method": "r²SCAN", "program": "our DFT code", "energy_above_hull_meV_per_atom": 11, "magnetic_order": "none"}, "notes_on_the_results": {"notes": ["Within 1.5 eV of the Fermi level the density of states, per eV and atom and averaged over about 0.1 eV, is highest (0.78) at −0.20 eV. It stays above half of that from −0.62 to +0.13 eV. Within 1.5 eV of the Fermi level it is lowest (0.051) at the upper end of that range.", "The remaining notes are on the crystal's structure and ground state.", "The crystal lies 11 meV per atom above another structure of this formula, one from our own calculations in space group Pnma."]}, "run_times": {"this_property": ["Our DFT code, r²SCAN single point with density of states, 2 runs (10 atoms, 7×7×7 k-mesh, 13×13×13 k-mesh for the density of states): 9 to 13 s each on 16 vCPUs (AMD EPYC).", "Of these, the runs added for the analysis of the shells (methods run: r²SCAN) used 2.4 vCPU-minutes.", "Of these, the runs added for the analysis of the Fermi level (methods run: r²SCAN) used 3.5 vCPU-minutes.", "A calculation may also rest on runs that weren't added for it."]}}